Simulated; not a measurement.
{"material": "amorphous Al₅₅Hf₄₅ oxide", "nominal_atomic_percent": {"Al": 20.18, "Hf": 16.51, "O": 63.3}, "how_its_cells_were_made": "The learned potential PET-MAD-S 1.6 cooled 6 melts of about 99 atoms (starting temperature 3900 to 4500 K) at 86 to 99 K/ps, with its pressure corrected to DFT's, to 45% of their starting temperature, and then to 300 K in a few ps. VASP, in r²SCAN+rVV10 without spin, then relaxed each glass's atoms and volume at 0 K. Springs kept the hot anions from pairing. So fast a quench leaves more disorder than a real glass has, and the composition may really crystallise or unmix.", "cell": "Number 6 of 6. One cell's values scatter about the glass's.", "atoms_in_the_cell": {"Al": 20, "Hf": 16, "O": 62}, "structure": {"method": "A learned potential's quench, last relaxed in r²SCAN+rVV10 by our DFT code.", "cubic_cell_side_angstrom": 10.37, "positions_angstrom": {"Al": [[7.27, 0.77, 6.55], [9.23, 6.61, 3.66], [7.39, 3.9, 9.21], [7.49, 5.13, 1.21], [9.08, 9.24, 4.37], [4.74, 3.68, 1.82], [0.81, 1.47, 4.68], [0.69, 5.84, 7.68], [8.6, 8.08, 7.42], [3.56, 8.34, 4.31], [0.91, 9.37, 6.39], [0.52, 4.39, 4.68], [8.94, 0.11, 8.99], [5.88, 9.23, 8.63], [6.5, 1.25, 0.55], [1.05, 8.79, 2.42], [1.36, 1.11, 0.23], [5.0, 6.2, 10.12], [3.43, 3.25, 4.38], [3.07, 5.79, 5.37]], "Hf": [[4.15, 1.73, 9.44], [5.32, 3.23, 6.71], [4.18, 8.92, 0.66], [3.84, 0.83, 2.73], [2.53, 5.84, 2.02], [7.07, 3.02, 3.72], [2.59, 4.48, 9.36], [0.05, 2.31, 7.55], [6.05, 6.51, 5.14], [9.1, 0.9, 2.01], [8.27, 5.08, 6.63], [3.77, 0.34, 6.44], [6.47, 9.32, 3.56], [0.84, 8.23, 9.85], [10.13, 4.01, 1.57], [3.15, 7.68, 7.72]], "O": [[4.64, 9.06, 7.43], [1.09, 4.09, 7.9], [9.43, 6.43, 7.65], [4.1, 6.99, 1.23], [8.75, 1.13, 7.49], [2.75, 9.24, 2.87], [9.69, 5.59, 5.13], [6.63, 5.47, 10.12], [8.78, 5.78, 2.16], [2.29, 1.8, 3.74], [1.28, 7.4, 1.35], [2.76, 6.74, 3.86], [5.43, 0.07, 9.87], [0.24, 0.98, 9.14], [5.37, 9.95, 1.99], [4.64, 4.71, 5.35], [2.34, 2.53, 9.97], [4.97, 2.46, 3.56], [0.72, 4.99, 3.06], [6.58, 4.5, 7.65], [4.78, 2.04, 1.14], [4.09, 3.4, 8.29], [2.83, 8.59, 9.65], [7.04, 2.41, 5.65], [10.36, 2.87, 5.44], [7.4, 9.5, 7.82], [8.89, 3.69, 7.99], [10.18, 0.31, 3.82], [2.17, 4.28, 5.14], [7.21, 4.87, 4.82], [5.56, 7.94, 9.79], [9.38, 8.73, 9.02], [9.62, 8.85, 6.08], [3.73, 2.25, 5.85], [4.23, 7.12, 5.9], [5.6, 1.14, 7.23], [10.29, 8.06, 3.59], [9.01, 2.92, 3.05], [6.38, 2.51, 9.64], [2.97, 0.39, 0.81], [8.17, 0.59, 0.14], [7.14, 1.53, 2.24], [3.42, 4.21, 2.85], [3.05, 0.68, 8.21], [1.37, 6.38, 9.18], [7.25, 6.96, 6.69], [3.91, 6.08, 8.7], [1.28, 8.61, 7.86], [8.27, 9.53, 2.67], [1.06, 0.78, 6.3], [0.32, 2.07, 1.33], [4.1, 4.68, 0.46], [4.62, 10.11, 4.47], [6.33, 4.35, 2.27], [7.53, 10.17, 5.07], [7.77, 7.59, 4.19], [0.46, 9.85, 1.04], [8.54, 3.97, 0.3], [5.26, 7.73, 3.72], [1.4, 4.7, 0.66], [2.53, 9.09, 5.66], [1.93, 6.39, 6.59]]}}, "density": {"method": "The volume that VASP's r²SCAN+rVV10 gave after the learned potential's quench.", "known_error": "It was 4% from the measured density (root mean square) in 45 oxide glasses and dense films.", "g_per_cm3": 6.53}, "thermal_conductivity": {"method": "Calculated by the harmonic theory of Allen and Feldman, in r²SCAN+rVV10 without spin, by our plane-wave PAW DFT code. That relaxed the cell's atoms again at its volume, to 0.003 eV/Å, and found its force constants by perturbation theory, at 500 eV and Γ. They were interpolated to 4×4×4 wavevectors, with the long-ranged forces of the Born charges. A mode's diffusivity sums its couplings to the others by the heat flux, and we gave that sum's delta function a Gaussian's standard deviation of 1.4 meV, which is four spacings of the lower half of the modes. The modes have Bose–Einstein statistics, and the structure is frozen at every temperature. Anharmonicity, the long free paths of sound waves, any electrons' heat and a film's interfaces are left out.", "known_error": "It usually reads low, and it failed its check on films. For about 55 bulk oxide glasses at room temperature, it gave a median 0.8 of the measured value, and 0.65 to 1.1 for eight in ten. About a quarter of those were measured as diffusivities, which we multiplied by our own heat capacities. For 19 oxide and nitride films the median was 0.8 too, but that range was 0.5 to 1.6, and it predicted the changes between one laboratory's films no better than assuming none. In–Zn and In–Ga–Zn oxides read 0.45 to 0.75, and no oxide of Hf or Zr could be checked. Other temperatures are nearly unchecked, and the cold values can be much lower still, as Si₃N₄'s was at 100 K.", "at_300_k_w_per_m_k": 0.931, "along_x_y_and_z_at_300_k_w_per_m_k": [0.911, 1.0, 0.878], "by_temperature_w_per_m_k": {"100 K": 0.377, "150 K": 0.571, "200 K": 0.727, "250 K": 0.844, "300 K": 0.931, "400 K": 1.04, "500 K": 1.11, "600 K": 1.15}}, "dielectric_response": {"method": "Perturbation theory in r²SCAN+rVV10 by our DFT code, on a shifted 2×2×2 mesh, with the ions' part from the harmonic modes at Γ. One soft mode can dominate that part in a cell.", "known_error": "These weren't themselves checked against measurements. In 356 oxide cells both constants were a median 2% above those of a method in VASP, whose static constant erred by about 25% against measured oxides. That one was 1.6 to 1.8 times too high for five of nine films with much La or Zr, and only 0.4 to 0.6 of the four highest measured constants, those of Nb₂O₅, SrTa₂O₆, LaLuO₃ and a bismuth borate.", "electronic_dielectric_constant": 3.59, "static_dielectric_constant": 13.4, "mean_born_charges_e": {"Al": 2.94, "Hf": 4.76, "O": -2.18}}, "run_times": ["r²SCAN+rVV10 relaxation, perturbation theory with a field and Allen–Feldman sums in our DFT code (98 atoms): 530 s on 16 vCPUs (AMD EPYC)."]}